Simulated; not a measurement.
{"formula": "TaNb2Si2", "space_group": "P4/mbm", "property": "electric field gradients and quadrupole couplings", "method": {"name": "r²SCAN", "program": "dft", "known_error": "In our tests on 74 crystals, 83 quadrupole couplings of various elements lay typically 10% from the measured ones, and within 25% four times in five, though small ones can be far off."}, "notes": ["The gradients are for atoms at rest. Vzz is the tensor's principal value of largest size. A coupling is the size of eQVzz/h, for the isotope's tabulated quadrupole moment Q (Stone, IAEA, INDC(NDS)-0833, 2021).", "Spin–orbit coupling is left out, which can move the gradients at and beside Ta. In our tests it moved some heavy elements' by next to nothing, and Bi's in Bi₂Se₃ by over half."], "caution": "Some of these results are doubtful; see the notes after them.", "structure": {"cell": {"a": 6.711, "c": 3.499}, "sites": [["Ta", "2a", 0, 0, 0], ["Nb", "4h", 0.1721, 0.6721, 0.5], ["Si", "4g", 0.3726, 0.8726, 0]], "relaxed_in": "r²SCAN", "starting_structure": "a calculated one from the Alexandria database"}, "values": {"sites": {"Ta": {"Vzz_1e21_V_per_m2": -0.83, "asymmetry": 0.0, "isotope": "181Ta", "quadrupole_coupling_size_MHz": 63.3, "highest_NQR_line_MHz": 13.6}, "Nb": {"Vzz_1e21_V_per_m2": -2.6, "asymmetry": 0.31, "Vzz_axis": "at right angles to c", "isotope": "93Nb", "quadrupole_coupling_size_MHz": 20.1, "highest_NQR_line_MHz": 3.33}, "Si": {"Vzz_1e21_V_per_m2": 1.56, "asymmetry": 0.91}}}, "ground_state": {"method": "r²SCAN", "program": "dft", "energy_above_hull_meV_per_atom": 13, "magnetic_order": "none"}, "notes_on_the_results": {"notes": ["By Löwdin's projections, Nb's d orbitals hold 4.52 electrons, and dxy + dx²−y² − (dxz + dyz)/2 − dz² is +0.01, with z along the axis of Vzz. These counts move charge from anions to cations, so they compare only between sites with like neighbours, and to about 0.03 electron. A positive imbalance makes Vzz more positive, but uneven p orbitals, which aren't counted, often outweigh it.", "At Ta and Si, a coarser mesh of k-points may change the gradient by up to a quarter, or by 0.04 × 10²¹ V/m² where it is small.", "Where the asymmetry is near 1, Vzz's sign and axis say little."]}, "run_times": {"this_property": ["r²SCAN single point with electric field gradients (10 atoms, 2,430 k-points): 13 s on 16 vCPUs (AMD EPYC).", "r²SCAN single point with electric field gradients (10 atoms, 1,152 k-points): 20 s on 4 vCPUs (AMD EPYC).", "r²SCAN single point (10 atoms, 576 k-points): 22 s on 4 vCPUs (AMD EPYC).", "Together these used 6.3 vCPU-minutes."]}}